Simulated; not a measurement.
{"formula": "Cs2PaOI5", "space_group": "I4mm", "property": "orbital make-up of the electronic states", "method": {"name": "r²SCAN+rVV10, with Löwdin's projections of the states", "program": "our DFT code", "known_error": "In our tests on 61 crystals, our DFT code and VASP agreed within 0.05 eV on a centre and 1 point on a share nine times in ten, but another choice of orbitals often changes a share by 10 to 60% of itself, and typically moves a centre by 0.1 eV, or by 0.3 for an early metal's d and 0.7 for a metal's p."}, "notes": ["Our DFT code projects the states on free atoms' orbitals, made orthogonal by Löwdin's method, and our own script averages over energy, so counts and shares are approximate.", "A shell's centre is the mean energy of the middle 80% of its filled states, over all its element's atoms, and its marks are the means around their 10% and 90% points. Its count includes its share of the bonds, so a formally empty shell has one too.", "What a shell has below the lowest energy that is counted, as in the 2s bands of N, O and F, is left out, so its count can be short.", "Energies are from the valence-band top, and states are counted down to −12 eV, or −17 for Cs 5p. A shell may have gaps between its marks, so its centre is a mean and needn't be a level. Weight in a distant band can pull a mark far out, and the centre too.", "In reality the 5f states of Pa are much changed by spin–orbit coupling and by correlation, which are left out, so their figures are only a rough guide.", "The shares of the highest filled and the lowest empty state are means over any states that are degenerate with them. Those within 0.3 eV can differ, since a flatter band nearby can outweigh that state.", "The rest of the states lies in shells that aren't named, such as most elements' outer s, or in no orbital, as between the atoms. Most metals' empty p shells aren't projected on, so their neighbours' counts and shares take in part of that weight.", "The empty d shell of Cs isn't projected on, so the other atoms' shares take in part of that weight.", "The d shell of Pa is wide enough to take in part of the neighbours' states, so its weight in the filled states can be too high.", "These states are calculated without spin–orbit coupling, which would split Cs 5p and I 5p.", "The remaining notes are on the crystal's structure and ground state.", "Few compounds of Pa have been made, so a missing competing phase is likelier than usual.", "Where empty 5f levels set the gap, that in r²SCAN+rVV10 can be far narrower than a hybrid functional's, and we haven't tested it against measurement.", "With spin–orbit coupling a gap in r²SCAN+rVV10 is usually too narrow, so it needn't be nearer the real one than the gap without."], "values": {"filled_shells": {"Cs 5p": {"electrons_per_atom": 6.0, "centre_eV": -7.52, "lower_mark_eV": -7.6, "upper_mark_eV": -7.5}, "Pa 6d": {"electrons_per_atom": 2.4, "centre_eV": -3.14, "lower_mark_eV": -9.7, "upper_mark_eV": -1.3}, "Pa 5f": {"electrons_per_atom": 1.7, "centre_eV": -1.68, "lower_mark_eV": -3.3, "upper_mark_eV": -0.6}, "O 2p": {"electrons_per_atom": 4.3, "centre_eV": -3.12, "lower_mark_eV": -3.3, "upper_mark_eV": -1.6}, "I 5p": {"electrons_per_atom": 5.3, "centre_eV": -1.3, "lower_mark_eV": -2.4, "upper_mark_eV": -0.4}}, "shares_within_0.3_eV_of_the_valence_band_top_percent": {"I 5p": 94, "Pa 5f": 3, "O 2p": 1, "Pa 6d": 1, "the rest": 1}, "shares_within_0.3_eV_of_the_conduction_band_bottom_percent": {"Pa 5f": 94, "I 5p": 5, "the rest": 1}, "shares_of_the_highest_filled_state_percent": {"I 5p": 95, "Pa 5f": 3, "O 2p": 1, "the rest": 1}, "shares_of_the_lowest_empty_state_percent": {"Pa 5f": 98, "Pa 6d": 1, "the rest": 1}}, "structure": {"cell": {"a": 8.48, "c": 11.019}, "sites": [["Cs", "4b", 0, 0.5, 0], ["Pa", "2a", 0, 0, 0.2341], ["O", "2a", 0, 0, 0.0692], ["I", "2a", 0, 0, 0.5058], ["I", "8c", 0.2544, 0.2544, 0.2512]], "relaxed_in": "r²SCAN+rVV10", "starting_structure": "a calculated one from the Alexandria database"}, "ground_state": {"method": "r²SCAN+rVV10", "program": "our DFT code", "energy_above_hull_meV_per_atom": 46, "magnetic_order": "none"}, "notes_on_the_results": {"notes": ["The highest energy at which Cs 5p holds most of the states is −7.45 eV, and the next band begins 4.05 eV above that."]}, "run_times": {"this_property": ["Our DFT code, r²SCAN+rVV10 single point with density of states (9 atoms, 5×5×5 k-mesh, 10×10×10 k-mesh for the density of states): 77 s on 16 vCPUs (Intel Xeon)."]}}